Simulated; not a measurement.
{"formula": "RbK2TlBr4", "space_group": "P2/m", "property": "band gap under pressure", "method": {"name": "r²SCAN+rVV10, from cells of slightly less and more volume with the shape and atoms relaxed, at 0 K", "program": "dft", "known_error": "In our tests of r²SCAN on nine mostly stiff crystals without moments, the gap's dE/d ln V was on average 1.0 eV from the measured one and its dE/dP 7 meV per GPa, though a soft crystal's error per GPa can be many times that."}, "notes": ["The slopes leave out spin–orbit coupling, which can change them.", "The remaining notes are on the crystal's structure and ground state.", "Without spin–orbit coupling, the gap in r²SCAN+rVV10 of a halide of Tl or Pb is typically about 10% too narrow.", "With spin–orbit coupling a gap in r²SCAN+rVV10 is usually too narrow, so it needn't be nearer the real one than the gap without."], "caution": "Some of these results are doubtful; see the notes after them.", "structure": {"cell": {"a": 8.094, "b": 4.677, "c": 8.161, "beta": 109.3}, "sites": [["Rb", "1a", 0, 0, 0], ["K", "1f", 0, 0.5, 0.5], ["K", "1g", 0.5, 0, 0.5], ["Tl", "1e", 0.5, 0.5, 0], ["Br", "2m", 0.2504, 0, 0.7415], ["Br", "2n", 0.2572, 0.5, 0.2607]], "relaxed_in": "r²SCAN+rVV10", "starting_structure": "a calculated one from the Alexandria database"}, "values": {"gap_slope_with_pressure_meV_per_GPa": -23.4, "gap_slope_with_log_volume_eV": 0.42, "least_direct_gap_slope_with_log_volume_eV": 0.33, "hydrostatic_bulk_modulus_GPa": 18.2}, "ground_state": {"method": "r²SCAN+rVV10", "program": "dft", "energy_above_hull_meV_per_atom": 11, "band_gap_eV": 4.12, "band_gap_with_spin_orbit_eV": 3.85, "magnetic_order": "none"}, "notes_on_the_results": {"notes": ["With 2% less and more volume (steps of 0.02 in ln V), and the shape and atoms relaxed, the pressure changes by +0.38 and −0.35 GPa, which is a bulk modulus of 18.2 GPa. Each 1% of volume changes a by 0.36%, b by 0.36% and c by 0.30%, and the angles too.", "The r²SCAN+rVV10 gap changes by −9 meV when squeezed and by +8 meV when stretched, so dE/d ln V is 0.42 eV and dE/dP is −23.4 meV per GPa.", "The least direct gap changes by −8 meV when squeezed and by +6 meV when stretched, so its dE/d ln V is 0.33 eV and its dE/dP is −18.3 meV per GPa.", "A slope of under 1 eV in the volume is within the method's error, so even its sign is unsure."]}, "run_times": {"this_property": ["r²SCAN+rVV10 relaxation in a fixed cell, 7 runs (8 atoms, 140 k-points): from 4 s (1 step) to 11 s (2 steps) on 16 vCPUs, summing to 50 s.", "r²SCAN+rVV10 single point with band energies (8 atoms, 32 k-points, bands at 55 k-points): 16 s on 4 vCPUs (Intel Xeon).", "r²SCAN+rVV10 single point with band energies, 2 runs (8 atoms, 32 k-points, bands at 57 k-points): 4 to 5 s each on 16 vCPUs.", "Together these used 17 vCPU-minutes."]}}